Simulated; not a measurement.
{"material": "amorphous Al₀.₇Zr₀.₃O₁N₀.₄₃ on GaN", "family": "amorphous insulators on GaN and silicon carbide", "design": {"channel": "GaN", "host": "Al", "guest": "Zr", "share": 0.3, "nitrogen": 0.3}, "what": "one periodic stack of amorphous Al₀.₇Zr₀.₃O₁N₀.₄₃ and GaN(0001), with two interfaces", "formula": "Al37Ga120Zr16H18N145O59", "method": "Quenched from the melt with the learned potential PET-MAD, and partly relaxed in r²SCAN with the channel's inner planes held. The barriers use this stack's line-up, HSE06 edges for the channel, and dielectric-dependent PBE0 edges for the vibrating glass. The channel is two mirrored halves, whose backs are capped with hydrogen and face each other across a gap.", "check_against_measurements": {"summary": "Barriers for holes were compared with 18 photoemission values from three groups, mostly of simple oxides on GaN. A change of insulator within one group's values was 0.63 eV off, against 1.03 eV for predicting no change, but among the metal oxides alone it was hardly better than predicting no change. Barriers for electrons failed the same check (1.6 eV off, no better than no change), and oxynitrides, the interface's own dipole and the other properties are unchecked.", "properties": {"barrier for holes": {"bar": "missed, with an error in a change of 0.63 eV, where 0.5 was allowed and predicting no change gives 1.03", "least_change_taken_as_resolved": "0.65 eV"}}, "failed": {"barrier for electrons": "an error in a change of 1.63 eV, against a bar of 0.50 and 1.60 for predicting no change"}}, "known_limit": "Against 12 measured cases on GaN and SiC, ten of this method's conduction edges were within about 0.8 eV, as often high as low. MgO's was about 3 eV too low, and that of an oxide of Al and Ti 1.5 eV too high. So a change in the barrier for electrons between insulators was no better than predicting none.", "caveats": ["By our own rule, a cell is partly crystallised if its cations' strongest Bragg peak is over half a perfect crystal's. Glassy ones have 0.15 to 0.4 of it, and some lie between.", "The hybrid's gaps of these glasses can miss those of real films by about 2 eV either way. Silica's is 9.9 eV against a measured 8.9 (Afanas'ev and Stesmans, 2000), and MgO's barriers on GaN are 2.3 eV for holes and 0.1 for electrons, against a measured 1.2 and 2.8 (Supardan and colleagues, 2019)."], "against_photoemission": "This very pair wasn't compared. In the check's Al₂O₃ on GaN, the insulator's conduction edge over the channel's valence edge is 0.13 eV above the median of 3 series of measurements (whose values span 0.8 eV), and the barrier for holes is within 0.1 eV of the median of 2 series of measurements (whose values span 0.8 eV). Nitrogen moves the valence edge, and this design may miss by another amount.", "quench_ps": 13.8, "partly_crystallised": false, "strongest_bragg_peak_of_the_cations": 0.154, "barriers_ev": {"electrons": 1.193, "holes": 0.652}, "r2scan_gap_at_one_k_point_ev": 1.553, "largest_force_left_ev_angstrom": 0.026, "structure_from_learned_potential": {"lattice_angstrom": [[9.567, 5.524, 0.0], [-9.567, 5.524, 0.0], [0.0, 0.0, 46.742]], "sites_fractional": [["Ga", 0.0043, 0.5054, 0.6011], ["Ga", 0.1698, 0.8345, 0.5998], ["Ga", 0.0049, 0.0048, 0.6043], ["Ga", 0.1582, 0.3315, 0.5947], ["Ga", 0.3385, 0.6636, 0.6023], ["Ga", 0.3333, 0.1687, 0.5996], ["Ga", 0.4972, 0.4981, 0.5996], ["Ga", 0.6659, 0.8368, 0.5969], ["Ga", 0.4931, 0.999, 0.6003], ["Ga", 0.6734, 0.3388, 0.6016], ["Ga", 0.8255, 0.6685, 0.6003], ["Ga", 0.8279, 0.1631, 0.5993], ["N", 0.1727, 0.6682, 0.5867], ["N", 0.3321, 0.0036, 0.5861], ["N", 0.1661, 0.1655, 0.5862], ["N", 0.3316, 0.4979, 0.5853], ["N", 0.4959, 0.8339, 0.5861], ["N", 0.5016, 0.3333, 0.5866], ["N", 0.6605, 0.6663, 0.5854], ["N", 0.8383, 0.0017, 0.5867], ["N", 0.6629, 0.1659, 0.5872], ["N", 0.8371, 0.507, 0.5867], ["N", 0.9997, 0.8345, 0.5884], ["N", 0.9894, 0.3327, 0.5854], ["Ga", 0.1677, 0.6664, 0.5452], ["Ga", 0.3333, 0.0004, 0.5445], ["Ga", 0.1664, 0.1649, 0.5445], ["Ga", 0.3343, 0.5013, 0.5441], ["Ga", 0.4981, 0.8329, 0.5446], ["Ga", 0.5006, 0.3332, 0.5449], ["Ga", 0.666, 0.666, 0.544], ["Ga", 0.8353, 0.0007, 0.5448], ["Ga", 0.666, 0.1669, 0.5451], ["Ga", 0.8341, 0.501, 0.5451], ["Ga", 1.0, 0.8337, 0.5458], ["Ga", 0.9974, 0.3337, 0.5439], ["N", 0.0, 0.5, 0.531], ["N", 0.1667, 0.8333, 0.531], ["N", 0.0, 0.0, 0.531], ["N", 0.1667, 0.3333, 0.531], ["N", 0.3333, 0.6667, 0.531], ["N", 0.3333, 0.1667, 0.531], ["N", 0.5, 0.5, 0.531], ["N", 0.6667, 0.8333, 0.531], ["N", 0.5, 0.0, 0.531], ["N", 0.6667, 0.3333, 0.531], ["N", 0.8333, 0.6667, 0.531], ["N", 0.8333, 0.1667, 0.531], ["Ga", 0.0, 0.5, 0.4891], ["Ga", 0.1667, 0.8333, 0.4891], ["Ga", 0.0, 0.0, 0.4891], ["Ga", 0.1667, 0.3333, 0.4891], ["Ga", 0.3333, 0.6667, 0.4891], ["Ga", 0.3333, 0.1667, 0.4891], ["Ga", 0.5, 0.5, 0.4891], ["Ga", 0.6667, 0.8333, 0.4891], ["Ga", 0.5, 0.0, 0.4891], ["Ga", 0.6667, 0.3333, 0.4891], ["Ga", 0.8333, 0.6667, 0.4891], ["Ga", 0.8333, 0.1667, 0.4891], ["N", 0.1667, 0.6667, 0.4754], ["N", 0.3333, 1.0, 0.4754], ["N", 0.1667, 0.1667, 0.4754], ["N", 0.3333, 0.5, 0.4754], ["N", 0.5, 0.8333, 0.4754], ["N", 0.5, 0.3333, 0.4754], ["N", 0.6667, 0.6667, 0.4754], ["N", 0.8333, 1.0, 0.4754], ["N", 0.6667, 0.1667, 0.4754], ["N", 0.8333, 0.5, 0.4754], ["N", 0.0, 0.8333, 0.4754], ["N", 1.0, 0.3333, 0.4754], ["Ga", 0.1667, 0.6667, 0.4336], ["Ga", 0.3333, 1.0, 0.4336], ["Ga", 0.1667, 0.1667, 0.4336], ["Ga", 0.3333, 0.5, 0.4336], ["Ga", 0.5, 0.8333, 0.4336], ["Ga", 0.5, 0.3333, 0.4336], ["Ga", 0.6667, 0.6667, 0.4336], ["Ga", 0.8333, 1.0, 0.4336], ["Ga", 0.6667, 0.1667, 0.4336], ["Ga", 0.8333, 0.5, 0.4336], ["Ga", 0.0, 0.8333, 0.4336], ["Ga", 1.0, 0.3333, 0.4336], ["N", 0.0, 0.5, 0.4199], ["N", 0.1667, 0.8333, 0.4199], ["N", 0.0, 0.0, 0.4199], ["N", 0.1667, 0.3333, 0.4199], ["N", 0.3333, 0.6667, 0.4199], ["N", 0.3333, 0.1667, 0.4199], ["N", 0.5, 0.5, 0.4199], ["N", 0.6667, 0.8333, 0.4199], ["N", 0.5, 0.0, 0.4199], ["N", 0.6667, 0.3333, 0.4199], ["N", 0.8333, 0.6667, 0.4199], ["N", 0.8333, 0.1667, 0.4199], ["Ga", 0.0, 0.5, 0.378], ["Ga", 0.1667, 0.8333, 0.378], ["Ga", 0.0, 0.0, 0.378], ["Ga", 0.1667, 0.3333, 0.378], ["Ga", 0.3333, 0.6667, 0.378], ["Ga", 0.3333, 0.1667, 0.378], ["Ga", 0.5, 0.5, 0.378], ["Ga", 0.6667, 0.8333, 0.378], ["Ga", 0.5, 0.0, 0.378], ["Ga", 0.6667, 0.3333, 0.378], ["Ga", 0.8333, 0.6667, 0.378], ["Ga", 0.8333, 0.1667, 0.378], ["N", 0.1667, 0.6667, 0.3643], ["N", 0.3333, 1.0, 0.3643], ["N", 0.1667, 0.1667, 0.3643], ["N", 0.3333, 0.5, 0.3643], ["N", 0.5, 0.8333, 0.3643], ["N", 0.5, 0.3333, 0.3643], ["N", 0.6667, 0.6667, 0.3643], ["N", 0.8333, 1.0, 0.3643], ["N", 0.6667, 0.1667, 0.3643], ["N", 0.8333, 0.5, 0.3643], ["N", 0.0, 0.8333, 0.3643], ["N", 1.0, 0.3333, 0.3643], ["H", 0.3333, 1.0, 0.3425], ["H", 0.1667, 0.1667, 0.3425], ["H", 0.3333, 0.5, 0.3425], ["H", 0.5, 0.8333, 0.3425], ["H", 0.6667, 0.6667, 0.3425], ["H", 0.6667, 0.1667, 0.3425], ["H", 0.8333, 0.5, 0.3425], ["H", 0.0, 0.8333, 0.3425], ["H", 1.0, 0.3333, 0.3425], ["Ga", 0.0069, 0.5071, 0.0015], ["Ga", 0.1724, 0.8392, 0.0008], ["Ga", 0.0023, 0.0055, 0.9959], ["Ga", 0.1721, 0.3362, 0.9999], ["Ga", 0.3388, 0.6715, 0.9999], ["Ga", 0.3353, 0.1692, 0.9991], ["Ga", 0.4997, 0.5005, 0.0003], ["Ga", 0.6677, 0.8398, 0.0006], ["Ga", 0.5053, 0.0044, 0.0005], ["Ga", 0.6692, 0.3408, 0.9968], ["Ga", 0.834, 0.6713, 0.9996], ["Ga", 0.8385, 0.1765, 0.0028], ["N", 0.1729, 0.6733, 0.0146], ["N", 0.3389, 0.0058, 0.0132], ["N", 0.1661, 0.1657, 0.0124], ["N", 0.3363, 0.503, 0.0142], ["N", 0.5033, 0.8378, 0.0145], ["N", 0.5013, 0.3342, 0.0134], ["N", 0.666, 0.6707, 0.0131], ["N", 0.8385, 0.0058, 0.013], ["N", 0.6686, 0.1742, 0.0138], ["N", 0.8369, 0.5063, 0.014], ["N", 0.0022, 0.8405, 0.0125], ["N", 0.0078, 0.3393, 0.0144], ["Ga", 0.1676, 0.6675, 0.0558], ["Ga", 0.3343, 0.0011, 0.0554], ["Ga", 0.166, 0.1658, 0.0547], ["Ga", 0.3339, 0.5005, 0.0555], ["Ga", 0.5003, 0.8336, 0.0558], ["Ga", 0.5008, 0.3331, 0.055], ["Ga", 0.6665, 0.6669, 0.0553], ["Ga", 0.835, 0.0006, 0.0552], ["Ga", 0.6664, 0.1684, 0.0554], ["Ga", 0.8332, 0.5003, 0.0552], ["Ga", 0.0, 0.8346, 0.0548], ["Ga", 0.0017, 0.3346, 0.056], ["N", 0.0, 0.5, 0.0693], ["N", 0.1667, 0.8333, 0.0693], ["N", 0.0, 0.0, 0.0693], ["N", 0.1667, 0.3333, 0.0693], ["N", 0.3333, 0.6667, 0.0693], ["N", 0.3333, 0.1667, 0.0693], ["N", 0.5, 0.5, 0.0693], ["N", 0.6667, 0.8333, 0.0693], ["N", 0.5, 0.0, 0.0693], ["N", 0.6667, 0.3333, 0.0693], ["N", 0.8333, 0.6667, 0.0693], ["N", 0.8333, 0.1667, 0.0693], ["Ga", 0.0, 0.5, 0.1111], ["Ga", 0.1667, 0.8333, 0.1111], ["Ga", 0.0, 0.0, 0.1111], ["Ga", 0.1667, 0.3333, 0.1111], ["Ga", 0.3333, 0.6667, 0.1111], ["Ga", 0.3333, 0.1667, 0.1111], ["Ga", 0.5, 0.5, 0.1111], ["Ga", 0.6667, 0.8333, 0.1111], ["Ga", 0.5, 0.0, 0.1111], ["Ga", 0.6667, 0.3333, 0.1111], ["Ga", 0.8333, 0.6667, 0.1111], ["Ga", 0.8333, 0.1667, 0.1111], ["N", 0.1667, 0.6667, 0.1248], ["N", 0.3333, 1.0, 0.1248], ["N", 0.1667, 0.1667, 0.1248], ["N", 0.3333, 0.5, 0.1248], ["N", 0.5, 0.8333, 0.1248], ["N", 0.5, 0.3333, 0.1248], ["N", 0.6667, 0.6667, 0.1248], ["N", 0.8333, 1.0, 0.1248], ["N", 0.6667, 0.1667, 0.1248], ["N", 0.8333, 0.5, 0.1248], ["N", 0.0, 0.8333, 0.1248], ["N", 1.0, 0.3333, 0.1248], ["Ga", 0.1667, 0.6667, 0.1667], ["Ga", 0.3333, 1.0, 0.1667], ["Ga", 0.1667, 0.1667, 0.1667], ["Ga", 0.3333, 0.5, 0.1667], ["Ga", 0.5, 0.8333, 0.1667], ["Ga", 0.5, 0.3333, 0.1667], ["Ga", 0.6667, 0.6667, 0.1667], ["Ga", 0.8333, 1.0, 0.1667], ["Ga", 0.6667, 0.1667, 0.1667], ["Ga", 0.8333, 0.5, 0.1667], ["Ga", 0.0, 0.8333, 0.1667], ["Ga", 1.0, 0.3333, 0.1667], ["N", 0.0, 0.5, 0.1804], ["N", 0.1667, 0.8333, 0.1804], ["N", 0.0, 0.0, 0.1804], ["N", 0.1667, 0.3333, 0.1804], ["N", 0.3333, 0.6667, 0.1804], ["N", 0.3333, 0.1667, 0.1804], ["N", 0.5, 0.5, 0.1804], ["N", 0.6667, 0.8333, 0.1804], ["N", 0.5, 0.0, 0.1804], ["N", 0.6667, 0.3333, 0.1804], ["N", 0.8333, 0.6667, 0.1804], ["N", 0.8333, 0.1667, 0.1804], ["Ga", 0.0, 0.5, 0.2223], ["Ga", 0.1667, 0.8333, 0.2223], ["Ga", 0.0, 0.0, 0.2223], ["Ga", 0.1667, 0.3333, 0.2223], ["Ga", 0.3333, 0.6667, 0.2223], ["Ga", 0.3333, 0.1667, 0.2223], ["Ga", 0.5, 0.5, 0.2223], ["Ga", 0.6667, 0.8333, 0.2223], ["Ga", 0.5, 0.0, 0.2223], ["Ga", 0.6667, 0.3333, 0.2223], ["Ga", 0.8333, 0.6667, 0.2223], ["Ga", 0.8333, 0.1667, 0.2223], ["N", 0.1667, 0.6667, 0.2359], ["N", 0.3333, 1.0, 0.2359], ["N", 0.1667, 0.1667, 0.2359], ["N", 0.3333, 0.5, 0.2359], ["N", 0.5, 0.8333, 0.2359], ["N", 0.5, 0.3333, 0.2359], ["N", 0.6667, 0.6667, 0.2359], ["N", 0.8333, 1.0, 0.2359], ["N", 0.6667, 0.1667, 0.2359], ["N", 0.8333, 0.5, 0.2359], ["N", 0.0, 0.8333, 0.2359], ["N", 1.0, 0.3333, 0.2359], ["H", 0.3333, 1.0, 0.2578], ["H", 0.1667, 0.1667, 0.2578], ["H", 0.3333, 0.5, 0.2578], ["H", 0.5, 0.8333, 0.2578], ["H", 0.6667, 0.6667, 0.2578], ["H", 0.6667, 0.1667, 0.2578], ["H", 0.8333, 0.5, 0.2578], ["H", 0.0, 0.8333, 0.2578], ["H", 1.0, 0.3333, 0.2578], ["O", 0.3214, 0.1754, 0.9591], ["O", 0.2208, 0.8416, 0.638], ["O", 0.8297, 0.1943, 0.9628], ["O", 0.6913, 0.8767, 0.9599], ["Al", 0.7693, 0.9405, 0.7041], ["Al", 0.3488, 0.3433, 0.9418], ["Al", 0.7834, 0.6919, 0.8846], ["Al", 0.5129, 0.3375, 0.6517], ["O", 0.0993, 0.1016, 0.7398], ["N", 0.2538, 0.6204, 0.743], ["N", 0.2538, 0.7783, 0.6889], ["Al", 0.0086, 0.0183, 0.9138], ["Zr", 0.505, 0.2096, 0.7199], ["O", 0.4142, 0.3383, 0.7373], ["O", 0.4268, 0.129, 0.8446], ["Zr", 0.3578, 0.7349, 0.7793], ["Al", 0.6383, 0.9906, 0.6538], ["Al", 0.8444, 0.3531, 0.9482], ["O", 0.7467, 0.9963, 0.8552], ["N", 0.0139, 0.5039, 0.9606], ["O", 0.3511, 0.5515, 0.8609], ["N", 0.3402, 0.6348, 0.6441], ["N", 0.0282, 0.5283, 0.6416], ["N", 0.8231, 0.6819, 0.9582], ["O", 0.6737, 0.4386, 0.803], ["Al", 0.3364, 0.9576, 0.6671], ["O", 0.8054, 0.1339, 0.6408], ["N", 0.2071, 0.6823, 0.9125], ["N", 0.7594, 0.6932, 0.7519], ["O", 0.4927, 0.9961, 0.6409], ["Al", 0.667, 0.5122, 0.9448], ["O", 0.6685, 0.7006, 0.8113], ["O", 0.5335, 0.7223, 0.7617], ["N", 0.0858, 0.5914, 0.8446], ["O", 0.1154, 0.3004, 0.8315], ["O", 0.2829, 0.2106, 0.7961], ["Zr", 0.7417, 0.8385, 0.7773], ["N", 0.0253, 0.0154, 0.6449], ["N", 0.4787, 0.4829, 0.6411], ["Zr", 0.0129, 0.6792, 0.944], ["N", 0.2312, 0.3139, 0.6811], ["O", 0.3178, 0.8997, 0.8002], ["Al", 0.1546, 0.987, 0.7262], ["O", 0.6757, 0.3004, 0.8777], ["N", 0.4392, 0.9024, 0.7498], ["O", 0.5109, 0.347, 0.6895], ["O", 0.4696, 0.0745, 0.6914], ["Al", 0.133, 0.4473, 0.758], ["O", 0.4195, 0.7181, 0.8204], ["O", 0.0797, 0.175, 0.8945], ["N", 0.3461, 0.6729, 0.9599], ["O", 0.2019, 0.3456, 0.9605], ["O", 0.6996, 0.2855, 0.7338], ["Al", 0.3907, 0.4036, 0.7035], ["O", 0.1335, 0.9642, 0.912], ["Zr", 0.593, 0.6825, 0.662], ["O", 0.5275, 0.7738, 0.9041], ["Al", 0.4967, 0.2509, 0.8775], ["O", 0.2075, 0.0209, 0.6898], ["N", 0.9733, 0.3113, 0.7418], ["N", 0.839, 0.6232, 0.8509], ["O", 0.0578, 0.806, 0.735], ["O", 0.6438, 0.5689, 0.9097], ["Al", 0.5838, 0.6265, 0.7383], ["O", 0.9839, 0.734, 0.674], ["Zr", 0.7545, 0.328, 0.7801], ["O", 0.2161, 0.3493, 0.7653], ["Al", 0.9608, 0.1445, 0.7352], ["Al", 0.7756, 0.2166, 0.8895], ["Al", 0.5005, 0.6036, 0.896], ["O", 0.7871, 0.6923, 0.6389], ["Al", 0.2418, 0.3722, 0.803], ["O", 0.7858, 0.8128, 0.6856], ["O", 0.9456, 0.5483, 0.7074], ["O", 0.1741, 0.8446, 0.9612], ["Al", 0.3202, 0.9505, 0.8361], ["Zr", 0.2647, 0.323, 0.8805], ["N", 0.3336, 0.4627, 0.9128], ["Al", 0.8128, 0.8337, 0.9443], ["Zr", 0.1972, 0.5168, 0.9382], ["N", 0.6981, 0.0558, 0.9095], ["O", 0.5312, 0.1842, 0.7834], ["O", 0.9735, 0.9934, 0.9539], ["O", 0.8861, 0.3677, 0.9116], ["Zr", 0.1773, 0.8247, 0.8898], ["O", 0.7993, 0.9781, 0.7409], ["O", 0.3623, 0.9724, 0.912], ["N", 0.8677, 0.2845, 0.8065], ["Al", 0.4023, 0.016, 0.7717], ["Al", 0.6981, 0.9127, 0.8896], ["O", 0.5028, 0.4745, 0.9604], ["O", 0.4592, 0.365, 0.856], ["Al", 0.2901, 0.6675, 0.85], ["Al", 0.2039, 0.6806, 0.6532], ["Al", 0.9182, 0.8363, 0.6601], ["O", 0.3127, 0.0758, 0.7472], ["N", 0.8313, 0.8662, 0.9041], ["Al", 0.2631, 0.2217, 0.7585], ["O", 0.6106, 0.9106, 0.6885], ["Al", 0.3026, 0.0791, 0.9273], ["Al", 0.1918, 0.1357, 0.6641], ["O", 0.9351, 0.7098, 0.7979], ["O", 0.3398, 0.8397, 0.8606], ["Zr", 0.3975, 0.7679, 0.7163], ["N", 0.6941, 0.3694, 0.9567], ["Zr", 0.4126, 0.8311, 0.9301], ["N", 0.6834, 0.3701, 0.6411], ["N", 0.9564, 0.6715, 0.9009], ["Al", 0.7624, 0.613, 0.8161], ["O", 0.8674, 0.3244, 0.6847], ["O", 0.6477, 0.8508, 0.6364], ["O", 0.14, 0.879, 0.8459], ["O", 0.9099, 0.3046, 0.8611], ["Al", 0.0337, 0.419, 0.826], ["Al", 0.2958, 0.4492, 0.6509], ["Zr", 0.9794, 0.2515, 0.6658], ["O", 0.6197, 0.6772, 0.8654], ["Al", 0.0168, 0.7139, 0.8323], ["Al", 0.5065, 0.6249, 0.8339], ["O", 0.1342, 0.3319, 0.6337], ["Al", 0.6977, 0.0391, 0.9476], ["O", 0.9207, 0.1046, 0.6966], ["O", 0.5279, 0.9933, 0.961], ["Zr", 0.9005, 0.4958, 0.8759], ["Al", 0.9133, 0.6755, 0.7591], ["Zr", 0.4685, 0.3, 0.8159], ["N", 0.3719, 0.2385, 0.9051], ["Zr", 0.864, 0.502, 0.664], ["Al", 0.0765, 0.7219, 0.7034], ["O", 0.1674, 0.5, 0.7964], ["O", 0.8797, 0.009, 0.7986], ["O", 0.3477, 0.1768, 0.6416], ["O", 0.4222, 0.4686, 0.8108], ["N", 0.4934, 0.6013, 0.704], ["Al", 0.8816, 0.3817, 0.7225], ["O", 0.894, 0.507, 0.7606], ["Zr", 0.8896, 0.1332, 0.8304]]}, "structure_after_r2scan": {"lattice_angstrom": [[9.567, 5.524, 0.0], [-9.567, 5.524, 0.0], [0.0, 0.0, 46.742]], "sites_fractional": [["Ga", 0.002, 0.5042, 0.6003], ["Ga", 0.1687, 0.8315, 0.6004], ["Ga", 0.0017, 0.001, 0.6047], ["Ga", 0.1554, 0.3288, 0.5947], ["Ga", 0.3363, 0.6598, 0.6026], ["Ga", 0.3316, 0.1656, 0.5996], ["Ga", 0.4946, 0.4943, 0.6], ["Ga", 0.6634, 0.8326, 0.5971], ["Ga", 0.4909, 0.9961, 0.6011], ["Ga", 0.6718, 0.3364, 0.6021], ["Ga", 0.8238, 0.6657, 0.6005], ["Ga", 0.8242, 0.1589, 0.5994], ["N", 0.1725, 0.6671, 0.5865], ["N", 0.3305, 0.0006, 0.5864], ["N", 0.1639, 0.1626, 0.5866], ["N", 0.3294, 0.4948, 0.5855], ["N", 0.4942, 0.8317, 0.5864], ["N", 0.5, 0.3305, 0.5868], ["N", 0.6582, 0.6629, 0.5855], ["N", 0.8359, 0.9981, 0.5868], ["N", 0.6603, 0.163, 0.5874], ["N", 0.8339, 0.5043, 0.5866], ["N", 0.9988, 0.8324, 0.5888], ["N", 0.9865, 0.3294, 0.5854], ["Ga", 0.1681, 0.6668, 0.5451], ["Ga", 0.3333, 0.0, 0.5447], ["Ga", 0.1661, 0.1645, 0.5446], ["Ga", 0.3342, 0.5011, 0.5442], ["Ga", 0.4979, 0.8328, 0.5448], ["Ga", 0.5005, 0.3331, 0.545], ["Ga", 0.6656, 0.6657, 0.5442], ["Ga", 0.835, 0.0003, 0.5449], ["Ga", 0.6654, 0.1665, 0.5452], ["Ga", 0.8334, 0.5007, 0.5451], ["Ga", 0.9999, 0.8335, 0.5459], ["Ga", 0.9968, 0.3333, 0.544], ["N", 0.0, 0.5, 0.531], ["N", 0.1667, 0.8333, 0.531], ["N", 0.0, 0.0, 0.531], ["N", 0.1667, 0.3333, 0.531], ["N", 0.3333, 0.6667, 0.531], ["N", 0.3333, 0.1667, 0.531], ["N", 0.5, 0.5, 0.531], ["N", 0.6667, 0.8333, 0.531], ["N", 0.5, 0.0, 0.531], ["N", 0.6667, 0.3333, 0.531], ["N", 0.8333, 0.6667, 0.531], ["N", 0.8333, 0.1667, 0.531], ["Ga", 0.0, 0.5, 0.4891], ["Ga", 0.1667, 0.8333, 0.4891], ["Ga", 0.0, 0.0, 0.4891], ["Ga", 0.1667, 0.3333, 0.4891], ["Ga", 0.3333, 0.6667, 0.4891], ["Ga", 0.3333, 0.1667, 0.4891], ["Ga", 0.5, 0.5, 0.4891], ["Ga", 0.6667, 0.8333, 0.4891], ["Ga", 0.5, 0.0, 0.4891], ["Ga", 0.6667, 0.3333, 0.4891], ["Ga", 0.8333, 0.6667, 0.4891], ["Ga", 0.8333, 0.1667, 0.4891], ["N", 0.1667, 0.6667, 0.4754], ["N", 0.3333, 1.0, 0.4754], ["N", 0.1667, 0.1667, 0.4754], ["N", 0.3333, 0.5, 0.4754], ["N", 0.5, 0.8333, 0.4754], ["N", 0.5, 0.3333, 0.4754], ["N", 0.6667, 0.6667, 0.4754], ["N", 0.8333, 1.0, 0.4754], ["N", 0.6667, 0.1667, 0.4754], ["N", 0.8333, 0.5, 0.4754], ["N", 0.0, 0.8333, 0.4754], ["N", 1.0, 0.3333, 0.4754], ["Ga", 0.1667, 0.6667, 0.4336], ["Ga", 0.3333, 1.0, 0.4336], ["Ga", 0.1667, 0.1667, 0.4336], ["Ga", 0.3333, 0.5, 0.4336], ["Ga", 0.5, 0.8333, 0.4336], ["Ga", 0.5, 0.3333, 0.4336], ["Ga", 0.6667, 0.6667, 0.4336], ["Ga", 0.8333, 1.0, 0.4336], ["Ga", 0.6667, 0.1667, 0.4336], ["Ga", 0.8333, 0.5, 0.4336], ["Ga", 0.0, 0.8333, 0.4336], ["Ga", 1.0, 0.3333, 0.4336], ["N", 0.0, 0.5, 0.4199], ["N", 0.1667, 0.8333, 0.4199], ["N", 0.0, 0.0, 0.4199], ["N", 0.1667, 0.3333, 0.4199], ["N", 0.3333, 0.6667, 0.4199], ["N", 0.3333, 0.1667, 0.4199], ["N", 0.5, 0.5, 0.4199], ["N", 0.6667, 0.8333, 0.4199], ["N", 0.5, 0.0, 0.4199], ["N", 0.6667, 0.3333, 0.4199], ["N", 0.8333, 0.6667, 0.4199], ["N", 0.8333, 0.1667, 0.4199], ["Ga", 0.0, 0.5, 0.378], ["Ga", 0.1667, 0.8333, 0.378], ["Ga", 0.0, 0.0, 0.378], ["Ga", 0.1667, 0.3333, 0.378], ["Ga", 0.3333, 0.6667, 0.378], ["Ga", 0.3333, 0.1667, 0.378], ["Ga", 0.5, 0.5, 0.378], ["Ga", 0.6667, 0.8333, 0.378], ["Ga", 0.5, 0.0, 0.378], ["Ga", 0.6667, 0.3333, 0.378], ["Ga", 0.8333, 0.6667, 0.378], ["Ga", 0.8333, 0.1667, 0.378], ["N", 0.1667, 0.6667, 0.3643], ["N", 0.3333, 1.0, 0.3643], ["N", 0.1667, 0.1667, 0.3643], ["N", 0.3333, 0.5, 0.3643], ["N", 0.5, 0.8333, 0.3643], ["N", 0.5, 0.3333, 0.3643], ["N", 0.6667, 0.6667, 0.3643], ["N", 0.8333, 1.0, 0.3643], ["N", 0.6667, 0.1667, 0.3643], ["N", 0.8333, 0.5, 0.3643], ["N", 0.0, 0.8333, 0.3643], ["N", 1.0, 0.3333, 0.3643], ["H", 0.3333, 1.0, 0.3425], ["H", 0.1667, 0.1667, 0.3425], ["H", 0.3333, 0.5, 0.3425], ["H", 0.5, 0.8333, 0.3425], ["H", 0.6667, 0.6667, 0.3425], ["H", 0.6667, 0.1667, 0.3425], ["H", 0.8333, 0.5, 0.3425], ["H", 0.0, 0.8333, 0.3425], ["H", 1.0, 0.3333, 0.3425], ["Ga", 0.007, 0.5038, 0.0014], ["Ga", 0.1715, 0.8362, 0.001], ["Ga", 0.0021, 0.0025, 0.996], ["Ga", 0.1725, 0.3334, 0.9999], ["Ga", 0.3386, 0.669, 0.0001], ["Ga", 0.3351, 0.1663, 0.999], ["Ga", 0.4994, 0.4975, 0.0003], ["Ga", 0.6676, 0.8366, 0.0008], ["Ga", 0.5053, 0.0017, 0.0005], ["Ga", 0.67, 0.3377, 0.9973], ["Ga", 0.8346, 0.6686, 1.0], ["Ga", 0.8386, 0.1732, 0.003], ["N", 0.1727, 0.6707, 0.0147], ["N", 0.3388, 0.0031, 0.0131], ["N", 0.1664, 0.1633, 0.0125], ["N", 0.3365, 0.5006, 0.0142], ["N", 0.5036, 0.8355, 0.0146], ["N", 0.5012, 0.3315, 0.0135], ["N", 0.6659, 0.6679, 0.0132], ["N", 0.8386, 0.0031, 0.0131], ["N", 0.6688, 0.171, 0.014], ["N", 0.8377, 0.5039, 0.0142], ["N", 0.0024, 0.8386, 0.0128], ["N", 0.008, 0.3364, 0.0144], ["Ga", 0.1675, 0.6671, 0.0558], ["Ga", 0.3343, 0.0009, 0.0553], ["Ga", 0.1659, 0.1654, 0.0548], ["Ga", 0.3339, 0.5002, 0.0555], ["Ga", 0.5002, 0.8334, 0.0559], ["Ga", 0.5006, 0.3327, 0.055], ["Ga", 0.6663, 0.6665, 0.0553], ["Ga", 0.8349, 0.0002, 0.0552], ["Ga", 0.6662, 0.1679, 0.0555], ["Ga", 0.8334, 0.5002, 0.0553], ["Ga", 1.0, 0.8345, 0.0548], ["Ga", 0.0018, 0.3344, 0.056], ["N", 0.0, 0.5, 0.0693], ["N", 0.1667, 0.8333, 0.0693], ["N", 0.0, 0.0, 0.0693], ["N", 0.1667, 0.3333, 0.0693], ["N", 0.3333, 0.6667, 0.0693], ["N", 0.3333, 0.1667, 0.0693], ["N", 0.5, 0.5, 0.0693], ["N", 0.6667, 0.8333, 0.0693], ["N", 0.5, 0.0, 0.0693], ["N", 0.6667, 0.3333, 0.0693], ["N", 0.8333, 0.6667, 0.0693], ["N", 0.8333, 0.1667, 0.0693], ["Ga", 0.0, 0.5, 0.1111], ["Ga", 0.1667, 0.8333, 0.1111], ["Ga", 0.0, 0.0, 0.1111], ["Ga", 0.1667, 0.3333, 0.1111], ["Ga", 0.3333, 0.6667, 0.1111], ["Ga", 0.3333, 0.1667, 0.1111], ["Ga", 0.5, 0.5, 0.1111], ["Ga", 0.6667, 0.8333, 0.1111], ["Ga", 0.5, 0.0, 0.1111], ["Ga", 0.6667, 0.3333, 0.1111], ["Ga", 0.8333, 0.6667, 0.1111], ["Ga", 0.8333, 0.1667, 0.1111], ["N", 0.1667, 0.6667, 0.1248], ["N", 0.3333, 1.0, 0.1248], ["N", 0.1667, 0.1667, 0.1248], ["N", 0.3333, 0.5, 0.1248], ["N", 0.5, 0.8333, 0.1248], ["N", 0.5, 0.3333, 0.1248], ["N", 0.6667, 0.6667, 0.1248], ["N", 0.8333, 1.0, 0.1248], ["N", 0.6667, 0.1667, 0.1248], ["N", 0.8333, 0.5, 0.1248], ["N", 0.0, 0.8333, 0.1248], ["N", 1.0, 0.3333, 0.1248], ["Ga", 0.1667, 0.6667, 0.1667], ["Ga", 0.3333, 1.0, 0.1667], ["Ga", 0.1667, 0.1667, 0.1667], ["Ga", 0.3333, 0.5, 0.1667], ["Ga", 0.5, 0.8333, 0.1667], ["Ga", 0.5, 0.3333, 0.1667], ["Ga", 0.6667, 0.6667, 0.1667], ["Ga", 0.8333, 1.0, 0.1667], ["Ga", 0.6667, 0.1667, 0.1667], ["Ga", 0.8333, 0.5, 0.1667], ["Ga", 0.0, 0.8333, 0.1667], ["Ga", 1.0, 0.3333, 0.1667], ["N", 0.0, 0.5, 0.1804], ["N", 0.1667, 0.8333, 0.1804], ["N", 0.0, 0.0, 0.1804], ["N", 0.1667, 0.3333, 0.1804], ["N", 0.3333, 0.6667, 0.1804], ["N", 0.3333, 0.1667, 0.1804], ["N", 0.5, 0.5, 0.1804], ["N", 0.6667, 0.8333, 0.1804], ["N", 0.5, 0.0, 0.1804], ["N", 0.6667, 0.3333, 0.1804], ["N", 0.8333, 0.6667, 0.1804], ["N", 0.8333, 0.1667, 0.1804], ["Ga", 0.0, 0.5, 0.2223], ["Ga", 0.1667, 0.8333, 0.2223], ["Ga", 0.0, 0.0, 0.2223], ["Ga", 0.1667, 0.3333, 0.2223], ["Ga", 0.3333, 0.6667, 0.2223], ["Ga", 0.3333, 0.1667, 0.2223], ["Ga", 0.5, 0.5, 0.2223], ["Ga", 0.6667, 0.8333, 0.2223], ["Ga", 0.5, 0.0, 0.2223], ["Ga", 0.6667, 0.3333, 0.2223], ["Ga", 0.8333, 0.6667, 0.2223], ["Ga", 0.8333, 0.1667, 0.2223], ["N", 0.1667, 0.6667, 0.2359], ["N", 0.3333, 1.0, 0.2359], ["N", 0.1667, 0.1667, 0.2359], ["N", 0.3333, 0.5, 0.2359], ["N", 0.5, 0.8333, 0.2359], ["N", 0.5, 0.3333, 0.2359], ["N", 0.6667, 0.6667, 0.2359], ["N", 0.8333, 1.0, 0.2359], ["N", 0.6667, 0.1667, 0.2359], ["N", 0.8333, 0.5, 0.2359], ["N", 0.0, 0.8333, 0.2359], ["N", 1.0, 0.3333, 0.2359], ["H", 0.3333, 1.0, 0.2578], ["H", 0.1667, 0.1667, 0.2578], ["H", 0.3333, 0.5, 0.2578], ["H", 0.5, 0.8333, 0.2578], ["H", 0.6667, 0.6667, 0.2578], ["H", 0.6667, 0.1667, 0.2578], ["H", 0.8333, 0.5, 0.2578], ["H", 0.0, 0.8333, 0.2578], ["H", 1.0, 0.3333, 0.2578], ["O", 0.3197, 0.1677, 0.959], ["O", 0.2177, 0.8394, 0.6389], ["O", 0.8295, 0.188, 0.9631], ["O", 0.6934, 0.8717, 0.9604], ["Al", 0.7568, 0.9231, 0.7054], ["Al", 0.3497, 0.3357, 0.9412], ["Al", 0.7855, 0.6833, 0.885], ["Al", 0.5089, 0.3297, 0.6522], ["O", 0.089, 0.0818, 0.7405], ["N", 0.2403, 0.5948, 0.7436], ["N", 0.2448, 0.7643, 0.6895], ["Al", 0.0088, 0.0127, 0.9141], ["Zr", 0.5028, 0.2047, 0.7213], ["O", 0.4041, 0.3297, 0.738], ["O", 0.4258, 0.1148, 0.8441], ["Zr", 0.3477, 0.7137, 0.7795], ["Al", 0.6303, 0.9777, 0.6541], ["Al", 0.8448, 0.3455, 0.948], ["O", 0.7447, 0.9861, 0.8558], ["N", 0.0144, 0.497, 0.9606], ["O", 0.3259, 0.5244, 0.8583], ["N", 0.3342, 0.6262, 0.6444], ["N", 0.0251, 0.5386, 0.6399], ["N", 0.824, 0.6754, 0.9588], ["O", 0.6711, 0.4192, 0.8032], ["Al", 0.3303, 0.9469, 0.6691], ["O", 0.7969, 0.1174, 0.6404], ["N", 0.2067, 0.678, 0.9136], ["N", 0.7471, 0.6673, 0.7523], ["O", 0.4872, 0.9885, 0.6418], ["Al", 0.6684, 0.5047, 0.9456], ["O", 0.6576, 0.679, 0.8122], ["O", 0.5226, 0.6976, 0.7622], ["N", 0.0765, 0.5791, 0.8441], ["O", 0.1064, 0.2757, 0.832], ["O", 0.2797, 0.1897, 0.7958], ["Zr", 0.7303, 0.8123, 0.7779], ["N", 0.0162, 0.0123, 0.6463], ["N", 0.4722, 0.4735, 0.6415], ["Zr", 0.0121, 0.6709, 0.9437], ["N", 0.2211, 0.298, 0.6807], ["O", 0.3162, 0.8873, 0.7998], ["Al", 0.1474, 0.9712, 0.7262], ["O", 0.6729, 0.2896, 0.8773], ["N", 0.428, 0.8758, 0.7497], ["O", 0.4996, 0.3345, 0.6899], ["O", 0.4617, 0.0647, 0.6934], ["Al", 0.1154, 0.4248, 0.76], ["O", 0.4152, 0.7038, 0.8203], ["O", 0.0824, 0.1718, 0.8958], ["N", 0.3485, 0.6688, 0.9602], ["O", 0.2045, 0.3422, 0.9608], ["O", 0.7028, 0.2858, 0.7303], ["Al", 0.3789, 0.3888, 0.7035], ["O", 0.1323, 0.9568, 0.9121], ["Zr", 0.5856, 0.6721, 0.6624], ["O", 0.5299, 0.7661, 0.9054], ["Al", 0.4934, 0.2386, 0.8768], ["O", 0.1999, 0.0061, 0.6897], ["N", 0.9521, 0.2866, 0.7443], ["N", 0.8337, 0.6132, 0.8512], ["O", 0.0512, 0.791, 0.7357], ["O", 0.6485, 0.5631, 0.9109], ["Al", 0.5701, 0.5996, 0.7389], ["O", 0.972, 0.7209, 0.6759], ["Zr", 0.762, 0.3141, 0.7781], ["O", 0.1947, 0.3215, 0.7669], ["Al", 0.9473, 0.1216, 0.7378], ["Al", 0.7743, 0.2073, 0.889], ["Al", 0.5084, 0.5971, 0.8988], ["O", 0.7831, 0.6887, 0.6388], ["Al", 0.2326, 0.3541, 0.8039], ["O", 0.776, 0.7986, 0.6862], ["O", 0.9418, 0.5294, 0.7079], ["O", 0.1707, 0.8348, 0.9616], ["Al", 0.3173, 0.9368, 0.8357], ["Zr", 0.2643, 0.3174, 0.8799], ["N", 0.3364, 0.4571, 0.9127], ["Al", 0.8132, 0.8266, 0.9444], ["Zr", 0.2007, 0.5123, 0.9384], ["N", 0.6983, 0.0494, 0.9099], ["O", 0.5319, 0.1706, 0.7782], ["O", 0.9731, 0.9865, 0.9541], ["O", 0.8828, 0.3594, 0.9114], ["Zr", 0.1752, 0.8168, 0.8896], ["O", 0.784, 0.956, 0.7422], ["O", 0.3621, 0.9662, 0.9115], ["N", 0.8622, 0.2662, 0.8069], ["Al", 0.3977, 0.9981, 0.7702], ["Al", 0.6981, 0.9065, 0.8902], ["O", 0.5033, 0.4675, 0.9605], ["O", 0.454, 0.3492, 0.855], ["Al", 0.2792, 0.6509, 0.8485], ["Al", 0.2, 0.6764, 0.6531], ["Al", 0.9109, 0.8258, 0.6612], ["O", 0.3058, 0.0605, 0.7467], ["N", 0.8313, 0.8585, 0.9042], ["Al", 0.2532, 0.2036, 0.7589], ["O", 0.6021, 0.8962, 0.6885], ["Al", 0.3027, 0.0737, 0.9268], ["Al", 0.1914, 0.1238, 0.6643], ["O", 0.9266, 0.7036, 0.7984], ["O", 0.333, 0.823, 0.8603], ["Zr", 0.383, 0.7401, 0.7166], ["N", 0.6961, 0.3634, 0.9573], ["Zr", 0.414, 0.8267, 0.93], ["N", 0.6805, 0.3634, 0.6419], ["N", 0.9544, 0.6627, 0.9006], ["Al", 0.7538, 0.5934, 0.8163], ["O", 0.8879, 0.3147, 0.6821], ["O", 0.6389, 0.8386, 0.6365], ["O", 0.1368, 0.8678, 0.8459], ["O", 0.9106, 0.2971, 0.8611], ["Al", 0.0235, 0.4, 0.8278], ["Al", 0.2887, 0.4401, 0.651], ["Zr", 0.9778, 0.2137, 0.6648], ["O", 0.6053, 0.6553, 0.8661], ["Al", 0.0104, 0.7039, 0.8322], ["Al", 0.4942, 0.6031, 0.8344], ["O", 0.1276, 0.3263, 0.6336], ["Al", 0.6983, 0.0327, 0.9477], ["O", 0.9123, 0.0849, 0.699], ["O", 0.5278, 0.986, 0.9613], ["Zr", 0.8943, 0.4848, 0.8753], ["Al", 0.9073, 0.6613, 0.7601], ["Zr", 0.4654, 0.2843, 0.815], ["N", 0.3746, 0.2342, 0.9053], ["Zr", 0.8642, 0.4907, 0.6639], ["Al", 0.0674, 0.7048, 0.7043], ["O", 0.1598, 0.4808, 0.798], ["O", 0.8692, 0.9873, 0.7982], ["O", 0.3441, 0.1703, 0.6414], ["O", 0.414, 0.449, 0.8103], ["N", 0.4826, 0.5864, 0.7042], ["Al", 0.8806, 0.3566, 0.719], ["O", 0.9027, 0.5017, 0.7643], ["Zr", 0.8857, 0.1154, 0.8295]]}, "definitions": "The barrier for holes is the channel's valence edge less the insulator's, and that for electrons is the insulator's conduction edge less the channel's. By our own rule, the glass's valence edge passes over one filled level for every 20 anions, which in oxides usually puts it 0.2 to 0.7 eV under the highest, and with nitrogen can put it further. Its conduction edge passes over up to as many empty levels that are spread over fewer than ten atoms.", "run_times": ["r²SCAN and HSE06 on the channel's crystal (4 atoms): 11 s on 16 vCPUs (Intel Xeon).", "melt, quench and vibrations of the glass with PET-MAD, 6 runs (122 atoms): 2,554 to 2,665 s each on 4 vCPUs (AMD EPYC).", "r²SCAN relaxation of the glass in the DFT code, 6 runs (122 atoms): 115 to 336 s each on 16 vCPUs (AMD EPYC, Intel Xeon).", "levels of the glass in the DFT code, once with HSE06 and twice with dielectric-dependent PBE0, 6 runs (122 atoms): 195 to 319 s each on 16 vCPUs (AMD EPYC, Intel Xeon).", "melt and quench of the insulator on the channel with PET-MAD, 10 runs (305 atoms): 1,423 to 2,037 s each on 16 vCPUs (AMD EPYC).", "r²SCAN relaxation of the stack in the DFT code, 10 runs (395 atoms): 333 to 900 s each on 16 vCPUs (AMD EPYC, Intel Xeon)."]}